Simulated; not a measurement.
{"material": "amorphous Ti₇₅Bi₂₅ oxide", "nominal_atomic_percent": {"Bi": 8.7, "O": 65.22, "Ti": 26.09}, "how_its_cells_were_made": "The learned potential PET-MAD-S 1.6 cooled 6 melts of about 100 atoms (starting temperature 3200 to 3700 K) at 70 to 240 K/ps, with its pressure corrected to DFT's, to 45% of their starting temperature, and then to 300 K in a few ps. VASP, in r²SCAN+rVV10 without spin, then relaxed each glass's atoms and volume at 0 K. Springs kept the hot anions from pairing. So fast a quench leaves more disorder than a real glass has, and the composition may really crystallise or unmix.", "cell": "Number 6 of 6. One cell's values scatter about the glass's.", "atoms_in_the_cell": {"Bi": 8, "O": 64, "Ti": 26}, "structure": {"method": "A learned potential's quench, last relaxed in r²SCAN+rVV10 by our DFT code.", "cubic_cell_side_angstrom": 10.629, "positions_angstrom": {"Bi": [[6.42, 2.04, 3.15], [3.9, 7.37, 4.7], [5.34, 7.66, 1.0], [0.53, 10.24, 10.33], [8.12, 1.7, 8.27], [2.31, 7.06, 9.14], [8.55, 7.25, 8.82], [4.63, 2.01, 9.19]], "O": [[10.53, 3.74, 1.07], [3.65, 0.48, 3.46], [6.65, 8.78, 9.8], [2.24, 8.48, 0.73], [5.52, 8.05, 3.21], [4.38, 3.79, 2.62], [6.65, 5.8, 4.42], [1.53, 9.38, 8.12], [1.96, 5.5, 3.54], [10.62, 1.7, 4.67], [4.62, 9.86, 1.27], [8.64, 5.79, 1.07], [3.7, 6.26, 1.78], [8.68, 6.06, 6.8], [0.81, 5.14, 5.83], [4.32, 0.05, 8.07], [2.2, 0.6, 0.98], [8.95, 10.51, 9.91], [1.5, 5.93, 0.32], [10.33, 1.33, 1.55], [8.63, 1.92, 3.35], [4.27, 5.95, 9.92], [2.86, 3.49, 0.38], [6.88, 5.9, 9.46], [7.09, 3.28, 5.06], [8.84, 9.91, 4.03], [7.63, 3.74, 2.06], [3.41, 5.95, 7.42], [10.2, 9.5, 1.8], [7.54, 8.94, 1.58], [0.81, 1.78, 9.86], [2.73, 8.31, 3.18], [9.93, 7.64, 10.57], [5.59, 3.66, 0.01], [4.12, 4.51, 5.25], [6.39, 7.61, 7.51], [8.44, 1.21, 6.01], [1.99, 2.56, 2.93], [9.43, 3.45, 6.82], [3.92, 3.25, 7.5], [8.32, 7.25, 3.13], [2.25, 3.01, 5.36], [6.39, 0.62, 9.49], [7.39, 8.3, 5.3], [9.7, 5.28, 9.25], [7.49, 1.14, 1.3], [4.22, 8.18, 8.44], [9.3, 4.75, 3.99], [0.32, 6.91, 7.75], [4.59, 9.16, 5.83], [0.14, 6.71, 2.33], [1.17, 10.51, 3.51], [6.33, 10.53, 4.1], [1.34, 4.24, 8.12], [6.22, 5.66, 1.59], [2.71, 0.37, 5.89], [9.71, 9.4, 6.83], [6.27, 2.66, 7.8], [5.95, 5.27, 6.95], [8.26, 3.13, 10.28], [4.98, 1.89, 5.37], [10.51, 7.47, 4.96], [7.05, 10.18, 7.24], [2.28, 8.19, 6.04]], "Ti": [[7.14, 6.53, 6.06], [3.04, 9.95, 2.0], [2.97, 3.95, 3.79], [5.53, 3.49, 6.18], [1.39, 2.38, 0.79], [8.31, 9.93, 5.88], [8.97, 2.73, 5.13], [4.6, 0.2, 4.94], [10.34, 5.45, 0.36], [8.89, 2.53, 1.31], [3.02, 9.67, 7.11], [9.38, 7.93, 1.66], [5.12, 6.35, 8.28], [4.21, 4.57, 0.92], [0.15, 5.85, 4.22], [2.63, 4.28, 6.79], [0.49, 8.2, 6.52], [10.41, 4.9, 7.43], [2.02, 7.04, 1.88], [7.42, 10.33, 0.15], [1.8, 1.39, 4.43], [10.08, 0.37, 3.18], [7.11, 8.87, 3.49], [7.17, 4.66, 0.18], [5.78, 9.43, 8.3], [7.71, 5.5, 3.0]]}}, "density": {"method": "The volume that VASP's r²SCAN+rVV10 gave after the learned potential's quench.", "known_error": "It was 4% from the measured density (root mean square) in 45 oxide glasses and dense films.", "g_per_cm3": 5.45}, "thermal_conductivity": {"method": "Calculated by the harmonic theory of Allen and Feldman, in r²SCAN+rVV10 without spin, by our plane-wave PAW DFT code. That relaxed the cell's atoms again at its volume, to 0.003 eV/Å, and found its force constants by perturbation theory, at 500 eV and Γ. They were interpolated to 4×4×4 wavevectors, with the long-ranged forces of the Born charges. A mode's diffusivity sums its couplings to the others by the heat flux, and we gave that sum's delta function a Gaussian's standard deviation of 1.1 meV, which is four spacings of the lower half of the modes. The modes have Bose–Einstein statistics, and the structure is frozen at every temperature. Anharmonicity, the long free paths of sound waves, any electrons' heat and a film's interfaces are left out.", "known_error": "It usually reads low, and it failed its check on films. For about 55 bulk oxide glasses at room temperature, it gave a median 0.8 of the measured value, and 0.65 to 1.1 for eight in ten. About a quarter of those were measured as diffusivities, which we multiplied by our own heat capacities. For 19 oxide and nitride films the median was 0.8 too, but that range was 0.5 to 1.6, and it predicted the changes between one laboratory's films no better than assuming none. In–Zn and In–Ga–Zn oxides read 0.45 to 0.75, and no oxide of Hf or Zr could be checked. Other temperatures are nearly unchecked, and the cold values can be much lower still, as Si₃N₄'s was at 100 K.", "at_300_k_w_per_m_k": 0.966, "along_x_y_and_z_at_300_k_w_per_m_k": [1.02, 1.03, 0.846], "by_temperature_w_per_m_k": {"100 K": 0.411, "150 K": 0.623, "200 K": 0.778, "250 K": 0.888, "300 K": 0.966, "400 K": 1.06, "500 K": 1.12, "600 K": 1.15}}, "dielectric_response": {"method": "Perturbation theory in r²SCAN+rVV10 by our DFT code, on a shifted 2×2×2 mesh, with the ions' part from the harmonic modes at Γ. One soft mode can dominate that part in a cell.", "known_error": "These weren't themselves checked against measurements. In 356 oxide cells both constants were a median 2% above those of a method in VASP, whose static constant erred by about 25% against measured oxides. That one was 1.6 to 1.8 times too high for five of nine films with much La or Zr, and only 0.4 to 0.6 of the four highest measured constants, those of Nb₂O₅, SrTa₂O₆, LaLuO₃ and a bismuth borate.", "electronic_dielectric_constant": 5.74, "static_dielectric_constant": 42.5, "mean_born_charges_e": {"Bi": 4.8, "O": -2.77, "Ti": 5.34}}, "notes_on_the_results": {"remarks": ["1 of the 6 melts showed Bragg peaks at first, and ended amorphous only when cooled again, faster."]}, "run_times": ["r²SCAN+rVV10 relaxation, perturbation theory with a field and Allen–Feldman sums in our DFT code (98 atoms): 634 s on 16 vCPUs (AMD EPYC)."]}